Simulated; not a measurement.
{"material": "Al0.67Sc0.33N with Zn on 4.17% of the cation sites and Hf on 4.17% of the cation sites, stress-free", "wanted": "its permittivity, stiffness and piezoelectric constants", "series": ["Wurtzites with 2 Zn on cation sites and 2 Hf on cation sites, in a cell of 48 formula units, stress-free: the host changes", "Al0.67Sc0.33N with 2 X on cation sites and 2 Hf on cation sites, in a cell of 48 formula units, stress-free: the element X changes", "Al0.67Sc0.33N with 2 Zn on cation sites and 2 X on cation sites, in a cell of 48 formula units, stress-free: the element X changes", "Al0.67Sc0.33N with n Zn on cation sites and n Hf on cation sites, in a cell of 48 formula units, stress-free: the number n changes"], "method": "Plane-wave PAW DFT in our DFT code, at 0 K, in a neutral periodic cell of 48 formula units, Al28Sc16Hf2Zn2N48, with a smooth cutoff centred at 570 eV (510 in HSE06). Structures were searched with the learned potential PET-MAD, and relaxed on the forces of r²SCAN+rVV10. The cations are in one fixed quasi-random arrangement. The cell's a and c are relaxed, and it keeps its hexagonal shape. Values in r²SCAN, PBEsol, LDA and HSE06 are each relaxed again in that functional, on its own lattice. Gaps are between the last filled and the first empty level on four k-points that include Γ, after a search for lower electronic states. Optical permittivities and Born charges are by perturbation theory, on k-points that our DFT code refines. The ions' harmonic response, the stiffness and the Berry phases are by finite differences on the k-point (¼, ¼, ¼), and in HSE06 on those four points.", "definitions": "Permittivities are relative and at fixed strain, stiffnesses are at fixed field, and piezoelectric constants are the proper ones. All are those of one domain, with no part from moving walls, hopping defects or a change of phase. Axis 3 is c, from a cation to the anion that it bonds along c, and the tensors are averaged about it. d33f = e33/C33 and e31f = e31 − e33·C13/C33 are a clamped film's, kt² = e33²/(e33² + ε₀·ε33·C33), and the sound speed is the longitudinal one at open circuit. The effective polar frequency is that at which one vibration with all the Born charges' strength would give the ions' part of the permittivity. The shifts are means along axis 3, for a field or a strain along it, and linearity is tested only there. Coordinations are Hoppe's effective ones.", "known_errors": ["Mean errors of r²SCAN+rVV10 against measurements at room temperature, with marks that were set beforehand: undoped wurtzites' stiffness, 5% on 15 values (mark 10%); undoped wurtzites' piezoelectric constants, 17% on 6 values (mark 20%); undoped wurtzites' static permittivity, 8% on 5 values (mark 15%); AlScN's stiffness, 5% on 14 values (mark 10%) and 8% on 6 changes with doping (mark 50%); AlScN's piezoelectric constants e, 10% on 11 values (mark 20%) and 22% on 2 changes with doping (mark 50%); AlScN's piezoelectric constants d, 13% on 7 values (mark 30%); d33 in wurtzite alloys other than AlScN, 57% on 4 values (mark 30%), which misses; their gain in d33, 37% on 6 changes with doping (mark 50%); AlN alloys' coupling, 36% on 7 values (mark 30%) and 65% on 2 changes with doping (mark 50%), which misses; AlN alloys' sound speed, 6% on 5 values (mark 7%) and 20% on 3 changes with doping (mark 50%); AlN alloys' static permittivity, 19% on 8 values (mark 20%); wurtzites' optical permittivity, 12% on 11 values (mark 10%) and 37% on 5 changes with doping (mark 50%), which misses.", "For AlN and its alloys alone, the sizes were off by these amounts: static permittivity −35 to +15% (9 values); constants e −13 to +24% (14 values); constants d −22 to +28% (9 values); coupling −4 to +94% (7 values); stiffness −16 to +14% (19 values); optical permittivity −6 to −3% (3 values).", "Most alloys' measured values are films' or resonators', and laboratories differ by up to about half, so that error may not all be the method's. Strained films, GaN's piezoelectric constants and hosts other than AlN, GaN and ZnO weren't checked against measurements.", "Against denser k-meshes, in three alloys, the semilocal permittivities, stiffnesses and e33 moved by 0.2% at most, and the shears' e by under 2%.", "In 8 polar cells VASP, along our DFT code's patterns of shifts, differed on average by 12.6% in the ions' part of ε33, 1.2% in e33 and 0.3% in C33.", "In 12 nitride alloys, the standard deviation between two or three quasi-random arrangements was 0 to 8% in e33, 1 to 12% in d33f and 0 to 5% in ε33."], "phases": {"wurtzite": {"static_permittivity_33": {"r²SCAN+rVV10": 13.86, "r²SCAN": 13.78, "PBEsol": 15.1, "LDA": 15.05, "HSE06": 13.66}, "static_permittivity_11": {"r²SCAN+rVV10": 9.74, "r²SCAN": 9.78, "PBEsol": 10.31, "LDA": 10.12, "HSE06": 9.53}, "optical_permittivity_33": {"r²SCAN+rVV10": 5.45, "r²SCAN": 5.42, "PBEsol": 5.99, "LDA": 5.96, "HSE06": 5.15}, "optical_permittivity_11": {"r²SCAN+rVV10": 5.16, "r²SCAN": 5.14, "PBEsol": 5.62, "LDA": 5.59, "HSE06": 4.89}, "e33_C_per_m2": {"r²SCAN+rVV10": 2.7, "r²SCAN": 2.57, "PBEsol": 2.95, "LDA": 3.16, "HSE06": 2.7}, "e31_C_per_m2": {"r²SCAN+rVV10": -0.74, "r²SCAN": -0.69, "PBEsol": -0.77, "LDA": -0.83, "HSE06": -0.71}, "e15_C_per_m2": {"r²SCAN+rVV10": -0.24, "r²SCAN": -0.23, "PBEsol": -0.24, "LDA": -0.25, "HSE06": -0.23}, "d33_pm_per_V": {"r²SCAN+rVV10": 28.9, "r²SCAN": 25.3, "PBEsol": 42.4, "LDA": 50.9, "HSE06": 28.6}, "d31_pm_per_V": {"r²SCAN+rVV10": -10.4, "r²SCAN": -9.1, "PBEsol": -15.0, "LDA": -17.9, "HSE06": -10.2}, "d15_pm_per_V": {"r²SCAN+rVV10": -2.5, "r²SCAN": -2.4, "PBEsol": -2.6, "LDA": -2.5, "HSE06": -2.3}, "d33f_pm_per_V": {"r²SCAN+rVV10": 14.15, "r²SCAN": 13.06, "PBEsol": 17.89, "LDA": 19.36, "HSE06": 14.19}, "e31f_C_per_m2": {"r²SCAN+rVV10": -2.66, "r²SCAN": -2.42, "PBEsol": -3.18, "LDA": -3.63, "HSE06": -2.62}, "thickness_coupling_kt2_percent": {"r²SCAN+rVV10": 23.8, "r²SCAN": 21.6, "PBEsol": 28.3, "LDA": 31.5, "HSE06": 24.1}, "C33_GPa": {"r²SCAN+rVV10": 191, "r²SCAN": 197, "PBEsol": 165, "LDA": 163, "HSE06": 190}, "C11_GPa": {"r²SCAN+rVV10": 298, "r²SCAN": 297, "PBEsol": 284, "LDA": 298, "HSE06": 301}, "C12_GPa": {"r²SCAN+rVV10": 151, "r²SCAN": 147, "PBEsol": 149, "LDA": 161, "HSE06": 149}, "C13_GPa": {"r²SCAN+rVV10": 136, "r²SCAN": 132, "PBEsol": 135, "LDA": 144, "HSE06": 135}, "C44_GPa": {"r²SCAN+rVV10": 97, "r²SCAN": 97, "PBEsol": 93, "LDA": 98, "HSE06": 100}, "sound_speed_along_c_km_per_s": {"r²SCAN+rVV10": 8.04, "r²SCAN": 8.06, "PBEsol": 7.68, "LDA": 7.73, "HSE06": 8.04}, "gap_eV": {"r²SCAN+rVV10": 3.19, "r²SCAN": 3.22, "PBEsol": 2.79, "LDA": 2.74, "HSE06": 4.07}, "lattice_constants_A": {"r²SCAN+rVV10": [3.292, 5.002], "r²SCAN": [3.294, 5.024], "PBEsol": [3.299, 4.971], "LDA": [3.277, 4.909], "HSE06": [3.294, 5.004]}, "what_explains_them_in_r²SCAN+rVV10": {"c_over_a": 1.519, "mean_u": 0.3972, "least_and_most_buckling_of_a_column_A": [0.33, 0.63], "volume_per_cation_site_A3": 23.47, "density_g_per_cm3": 3.884, "by_element": {"Al": {"coordination": 4.0, "bond_A": 1.908, "bader_charge_e": 2.49, "born_charge_11_33_e": [2.67, 2.78], "shift_against_N_pm_per_MV_per_cm": 0.29, "shift_against_N_pm_per_percent_of_strain": 1.18}, "Sc": {"coordination": 4.0, "bond_A": 2.078, "bader_charge_e": 1.88, "born_charge_11_33_e": [3.0, 3.26], "shift_against_N_pm_per_MV_per_cm": 0.47, "shift_against_N_pm_per_percent_of_strain": 2.27}, "Hf": {"coordination": 4.0, "bond_A": 2.052, "bader_charge_e": 2.32, "born_charge_11_33_e": [3.58, 4.42], "shift_against_N_pm_per_MV_per_cm": 0.41, "shift_against_N_pm_per_percent_of_strain": 1.45}, "Zn": {"coordination": 4.0, "bond_A": 2.04, "bader_charge_e": 1.07, "born_charge_11_33_e": [1.81, 1.87], "shift_against_N_pm_per_MV_per_cm": 0.34, "shift_against_N_pm_per_percent_of_strain": 1.27}, "N": {"coordination": 3.8, "bond_A": 1.959, "bader_charge_e": -2.22, "born_charge_11_33_e": [-2.78, -2.97]}}, "largest_shear_stress_that_the_held_shape_leaves_GPa": 0.4, "effective_polar_frequency_11_33_per_cm": [600, 471], "ions'_part_of_the_permittivity_33": {"linear": 8.42, "between fields of ±1 MV/cm": 8.41}, "with_the_ions_clamped": {"e33_C_per_m2": -0.53, "C33_GPa": 354}, "ions'_part_of_e33_C_per_m2": {"linear": 3.24, "between strains of ±0.5%": 3.24}}}}, "changes": {"from": "AlN with Sc on 33.3% of the cation sites, stress-free", "the wurtzite phase's static permittivity along c": {"r²SCAN+rVV10": 0.93, "r²SCAN": 0.89, "PBEsol": 1.19, "LDA": 1.29, "HSE06": 0.88, "methods_agree_on_the_sign": "yes"}, "the wurtzite phase's e33, in C/m²": {"r²SCAN+rVV10": 0.18, "r²SCAN": 0.16, "PBEsol": 0.26, "LDA": 0.31, "HSE06": 0.17, "methods_agree_on_the_sign": "yes"}, "the wurtzite phase's d33 with its plane clamped, in pm/V": {"r²SCAN+rVV10": 2.09, "r²SCAN": 1.74, "PBEsol": 3.37, "LDA": 4.07, "HSE06": 2.02, "methods_agree_on_the_sign": "yes"}, "the wurtzite phase's thickness coupling kt², in %": {"r²SCAN+rVV10": 2.8, "r²SCAN": 2.3, "PBEsol": 4.3, "LDA": 5.1, "HSE06": 2.7, "methods_agree_on_the_sign": "yes"}, "the wurtzite phase's C33, in GPa": {"r²SCAN+rVV10": -18, "r²SCAN": -16, "PBEsol": -20, "LDA": -24, "HSE06": -18, "methods_agree_on_the_sign": "yes"}}, "r²SCAN+rVV10_structure_of_the_wurtzite_phase": {"cell_A": [[9.875, 0.0, 0.0], [0.0, 11.403, 0.0], [0.0, 0.0, 10.003]], "fractional_positions": {"Al": "0.9992 0.0068 0.0023; 0.1656 0.2412 0.0062; 0.9972 0.1585 0.2514; 0.9933 0.0043 0.5032; 0.1547 0.2475 0.4994; 0.9952 0.1580 0.7550; 0.1583 0.9261 0.2558; 0.9918 0.5004 0.5006; 0.9952 0.6773 0.7428; 0.1605 0.9201 0.7502; 0.3345 0.1681 0.2626; 0.5066 0.4068 0.2603; 0.5112 0.2482 0.5011; 0.3405 0.4974 0.0154; 0.5020 0.7502 0.0000; 0.5101 0.9203 0.2578; 0.5135 0.7530 0.5034; 0.5042 0.9138 0.7466; 0.8354 0.2416 0.0024; 0.6684 0.1602 0.2574; 0.6731 0.9974 0.5037; 0.8328 0.2402 0.5023; 0.6727 0.1581 0.7493; 0.8356 0.9217 0.2569; 0.6703 0.5059 0.4996; 0.8291 0.7524 0.5062; 0.6690 0.6762 0.7534; 0.8374 0.9212 0.7469", "Sc": "0.1606 0.4083 0.2458; 0.9927 0.5003 0.9997; 0.1595 0.7552 0.0020; 0.1576 0.7544 0.4871; 0.3319 0.9987 0.0052; 0.5024 0.2521 0.0011; 0.3363 0.9974 0.4833; 0.3340 0.1606 0.7350; 0.5047 0.4191 0.7450; 0.3397 0.6748 0.2402; 0.3364 0.4983 0.4810; 0.3366 0.6752 0.7477; 0.6695 0.9979 0.9955; 0.8276 0.4075 0.2557; 0.8338 0.7570 0.9911; 0.6714 0.6693 0.2433", "Hf": "0.1653 0.4138 0.7509; 0.8282 0.4112 0.7377", "Zn": "0.9929 0.6742 0.2571; 0.6613 0.5016 0.0034", "N": "0.9972 0.0016 0.1937; 0.1654 0.2294 0.1965; 0.9947 0.1653 0.4423; 0.1475 0.4106 0.4582; 0.9995 0.0019 0.6923; 0.1469 0.2435 0.6896; 0.0014 0.1687 0.9453; 0.1781 0.4085 0.9608; 0.9926 0.5023 0.2013; 0.1646 0.7669 0.2117; 0.9813 0.6596 0.4634; 0.1481 0.9306 0.4423; 0.9982 0.5105 0.6991; 0.1554 0.7598 0.7024; 0.9989 0.6653 0.9289; 0.1541 0.9287 0.9402; 0.3373 0.0028 0.2254; 0.5020 0.2434 0.2137; 0.3322 0.1840 0.4573; 0.5192 0.4096 0.4537; 0.3338 0.9833 0.6961; 0.5189 0.2421 0.6920; 0.3244 0.1701 0.9428; 0.4891 0.4217 0.9468; 0.3457 0.4884 0.2121; 0.5057 0.7696 0.1869; 0.3490 0.6779 0.4534; 0.5211 0.9113 0.4459; 0.3289 0.5006 0.6892; 0.5156 0.7570 0.6915; 0.3398 0.6597 0.9672; 0.4971 0.9056 0.9347; 0.6694 0.0019 0.2056; 0.8328 0.2314 0.1930; 0.6705 0.1613 0.4482; 0.8308 0.4097 0.4739; 0.6688 0.9976 0.6971; 0.8351 0.2315 0.6910; 0.6780 0.1697 0.9368; 0.8294 0.3990 0.9408; 0.6562 0.4906 0.2062; 0.8351 0.7689 0.1951; 0.6707 0.6680 0.4532; 0.8354 0.9181 0.4505; 0.6712 0.5186 0.6898; 0.8314 0.7579 0.7001; 0.6565 0.6710 0.9417; 0.8483 0.9303 0.9333"}}, "run_times": ["one phase's search with PET-MAD, and its r²SCAN+rVV10 relaxations in our DFT code, 2 runs (96 atoms): 182 to 190 s each on 8 vCPUs (AMD EPYC, Intel Xeon).", "r²SCAN+rVV10 relaxations and responses to fields and strains, for 1 phase, in our DFT code (96 atoms): 647 s on 16 vCPUs (AMD EPYC).", "the phases relaxed again in r²SCAN, in our DFT code, with steps from PET-MAD (96 atoms): 46 s on 8 vCPUs (Intel Xeon).", "r²SCAN relaxations and responses to fields and strains, for 1 phase, in our DFT code (96 atoms): 737 s on 16 vCPUs (Intel Xeon).", "the phases relaxed again in PBEsol, in our DFT code, with steps from PET-MAD (96 atoms): 49 s on 8 vCPUs (Intel Xeon).", "PBEsol relaxations and responses to fields and strains, for 1 phase, in our DFT code (96 atoms): 459 s on 16 vCPUs (AMD EPYC).", "the phases relaxed again in LDA, in our DFT code, with steps from PET-MAD (96 atoms): 41 s on 8 vCPUs (Intel Xeon).", "LDA relaxations and responses to fields and strains, for 1 phase, in our DFT code (96 atoms): 902 s on 16 vCPUs (Intel Xeon).", "HSE06 relaxations and responses to fields and strains, for 1 phase, in our DFT code (96 atoms): 7,508 s on 16 vCPUs (Intel Xeon 6975P-C)."]}